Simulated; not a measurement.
{"formula": "LaSc2ZrO", "space_group": "P4/mmm", "property": "orbital make-up of the electronic states", "method": {"name": "r²SCAN, with Löwdin's projections of the states", "program": "our DFT code", "known_error": "In our tests on 61 crystals, our DFT code and VASP agreed within 0.05 eV on a centre and 1 point on a share nine times in ten, but another choice of orbitals often changes a share by 10 to 60% of itself, and typically moves a centre by 0.1 eV, or by 0.3 for an early metal's d and 0.7 for a metal's p."}, "notes": ["Our DFT code projects the states on free atoms' orbitals, made orthogonal by Löwdin's method, and our own script averages over energy, so counts and shares are approximate.", "A shell's centre is the mean energy of the middle 80% of its filled states, over all its element's atoms, and its marks are the means around their 10% and 90% points. Its count includes its share of the bonds, so a formally empty shell has one too.", "What a shell has below the lowest energy that is counted, as in the 2s bands of N, O and F, is left out, so its count can be short.", "Energies are from the Fermi level, and states are counted down to −12 eV. A shell may have gaps between its marks, so its centre is a mean and needn't be a level. Weight in a distant band can pull a mark far out, and the centre too.", "Densities of states are of both spins, and are converged to about 5%, except beside narrow peaks and in dips. Those at the Fermi level are averaged over about 0.1 eV, so beside a steep edge they take in its tail.", "The rest of the states lies in shells that aren't named, such as most elements' outer s, or in no orbital, as between the atoms. Most metals' empty p shells aren't projected on, so their neighbours' counts and shares take in part of that weight.", "The d shells of La and Sc are wide enough to take in part of the neighbours' states, so their weight in the filled states and at the Fermi level can be too high.", "The f shell of La is empty in the free atom, so its count is mixed in from other states, and its weight in the filled states and at the Fermi level depends much on the projection."], "caution": "The crystal's structure or ground state is in some doubt; see the notes after the results.", "values": {"filled_shells": {"La 5d": {"electrons_per_atom": 2.6, "centre_eV": -1.28, "lower_mark_eV": -4.0, "upper_mark_eV": -0.3}, "La 4f": {"electrons_per_atom": 0.2, "centre_eV": -0.71, "lower_mark_eV": -4.4, "upper_mark_eV": -0.1}, "Sc 3d": {"electrons_per_atom": 1.7, "centre_eV": -1.33, "lower_mark_eV": -5.4, "upper_mark_eV": -0.1}, "Zr 4d": {"electrons_per_atom": 3.0, "centre_eV": -0.77, "lower_mark_eV": -1.9, "upper_mark_eV": -0.1}, "O 2p": {"electrons_per_atom": 4.9, "centre_eV": -5.68, "lower_mark_eV": -6.4, "upper_mark_eV": -4.8}}, "states_at_the_fermi_level_per_eV_per_atom": 1.15, "mean_states_per_eV_per_atom_in_ranges_from_the_fermi_level": {"−1.5 to 0 eV": 1.02, "−0.3 to 0 eV": 1.57, "0 to 0.3 eV": 0.76, "0 to 1.5 eV": 0.79}, "shares_at_the_fermi_level_percent": {"Zr 4d": 38, "Sc 3d": 32, "La 5d": 10, "La 4f": 5, "O 2p": 1, "the rest": 14}, "states_at_the_fermi_level_per_eV_per_atom_of_its_element": {"La 5d": 0.56, "La 4f": 0.27, "Sc 3d": 0.93, "Zr 4d": 2.2, "O 2p": 0.03}}, "structure": {"cell": {"a": 4.428, "c": 5.249}, "sites": [["La", "1a", 0, 0, 0], ["Sc", "2e", 0, 0.5, 0.5], ["Zr", "1c", 0.5, 0.5, 0], ["O", "1b", 0, 0, 0.5]], "relaxed_in": "r²SCAN", "starting_structure": "a calculated one from the Alexandria database"}, "ground_state": {"method": "r²SCAN", "program": "our DFT code", "energy_above_hull_meV_per_atom": 110, "magnetic_order": "ferromagnetic", "kind_of_order_is_decided_in_this_method": false}, "notes_on_the_results": {"notes": ["Within 1.5 eV of the Fermi level the density of states, per eV and atom and averaged over about 0.1 eV, is highest (1.68) at −0.15 eV. It stays above half of that from −0.62 to +0.08 eV. Within 1.5 eV of the Fermi level it is lowest (0.60) at +0.60 eV.", "The remaining notes are on the crystal's structure and ground state.", "The magnetic order is undecided, since the lowest states are too close to rank with confidence. DFT often gives a metal weak moments that the real one lacks, so this one's may not be real."]}, "run_times": {"this_property": ["Our DFT code, r²SCAN single point with density of states, 3 runs (10 atoms, 1,575-point k-mesh for the density of states, spin-polarised): from 42 s (720 k-points) to 87 s (256 k-points) on 16 vCPUs, summing to 3.2 min."]}}